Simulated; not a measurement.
{"formula": "NbSBr3", "space_group": "C2/c", "property": "refractive index and optical absorption", "method": {"name": "r²SCAN+rVV10 by independent particles, moved to HSE06's gap, without excitons, local fields, phonons or spin–orbit coupling", "program": "dft", "known_error": "In our tests on 54 crystals with direct gaps over 1.2 eV, it missed the refractive index measured below the gap by 3% on average, while Abbe numbers were about a quarter too high, and absorption near the edge was often only half the measured."}, "notes": ["Local fields would lower the index and the absorption most for light polarised perpendicular to its chains.", "The onsets share the error of HSE06's gap. We have no test on such crystals, and in our tests on other compounds of early transition metals HSE06 was usually wider than the measured gap, mostly an edge of absorption, by 0.4 to 1.0 eV.", "Coordinates of k are in the reciprocal axes of the conventional cell."], "caution": "Some of these results are doubtful; see the notes after them.", "values": {"refractive_index_at_long_wavelengths": 2.39, "electronic_permittivity": 5.72, "refractive_index_at_589_nm": 2.68, "refractive_index_at_589_nm_by_polarisation": {"along b": 2.41, "at 38° from a": 2.59, "at 29° from c": 3.01}, "birefringence_at_long_wavelengths": 0.372, "birefringence_at_589_nm": 0.604, "abbe_number": null, "onset_of_direct_absorption_at_1_per_μm_eV": 2.04, "onset_above_band_gap_eV": 0.22, "onset_of_direct_absorption_at_10_per_μm_eV": 3.03, "direct_absorption_at_589_nm_per_μm": 2.8, "efficiency_of_an_ideal_solar_cell_0.5_μm_thick_by_direct_absorption_percent": 14.3}, "structure": {"cell": {"a": 6.658, "b": 13.161, "c": 12.736, "beta": 98.81}, "sites": [["Nb", "8f", 0.0728, 0.0627, 0.1525], ["S", "8f", 0.1425, 0.1968, 0.2924], ["Br", "8f", 0.1552, 0.1006, 0.5336], ["Br", "8f", 0.1283, 0.3549, 0.912], ["Br", "8f", 0.2494, 0.05, 0.8062]], "relaxed_in": "r²SCAN+rVV10", "starting_structure": "a calculated one from the Alexandria database"}, "ground_state": {"method": "r²SCAN+rVV10", "program": "dft", "energy_above_hull_meV_per_atom": 21, "magnetic_order": "none"}, "notes_on_the_results": {"notes": ["Every transition is moved up by 0.75 eV, which makes the least direct gap 1.84 eV, as in HSE06. The band gap in HSE06 is 1.82 eV, and without phonons nothing is absorbed between the two.", "The transition across r²SCAN+rVV10's least direct gap, at the zone-boundary point k = (0, 1, 0), is forbidden or nearly so: its Kane energy 2|p|²/m is under 0.01 eV. The first transition at that point whose mean Kane energy is 1 eV or more lies 1.63 eV higher.", "The polarisations' onsets lie close together: their spread, from where one reaches 1 per μm to where all do, is 0.02 eV.", "Up to 9 eV, the mean ε₂, smoothed by 0.1 eV, has peaks of 0.70 at 2.3 eV, 7.8 at 3.6 eV, 4.8 at 4.6 eV and 6.7 at 6.2 eV.", "Light of 589 nm lies above the direct gap, so the index there is the real part of a complex one, which we haven't tested and which can change fast with the wavelength. The mean index rises by 0.0439 from 656 to 486 nm, for an Abbe number of 38.1, which doesn't count, since the crystal absorbs at or near those wavelengths.", "Sunlight (AM1.5G) offers 19.2 mA/cm² above the band gap of 1.82 eV, of which a film 500 nm thick on a mirror, with no reflection at its front, absorbs 10.4. With only the radiative loss of a perfect absorber with that gap, a film's efficiency would be 14.3%.", "The remaining notes are on the crystal's structure and ground state.", "At its size, the gap in r²SCAN+rVV10 is typically 20 to 40% too narrow, by our tests, and can be under half the real one."]}, "run_times": {"this_property": ["HSE06 single point with band energies (20 atoms, 30 k-points, bands at 6 k-points): 40 s on 32 vCPUs (Intel Xeon).", "r²SCAN+rVV10 single point with independent-particle optics (20 atoms, 40 k-points, 20-point k-mesh for the optics, 199 bands, k·p interpolation between the k-points): 47 s on 16 vCPUs (Intel Xeon).", "r²SCAN+rVV10 single point with independent-particle optics (20 atoms, 40 k-points, 1 k-point for the optics, 51 empty bands): 32 s on 16 vCPUs (Intel Xeon).", "Together these used 42 vCPU-minutes."]}}